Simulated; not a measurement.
{"formula": "Rb2CuCl4", "space_group": "Cmce", "property": "the elastic constants, and the bulk, shear and Young's moduli", "method": {"name": "small strains, starting from the crystal as relaxed in r²SCAN+D3", "program": "our DFT code", "run_in": "r²SCAN+D3", "as_run": ["Our DFT code strained the relaxed crystal, in r²SCAN+D3."], "in_general": "The cell is strained slightly along each independent direction, its atoms are relaxed, and the elastic constants are read from the stresses, in the ground state's own method and magnetic order. The moduli are Hill's means for a dense polycrystal at 0 K. They say how a perfect crystal gives at first, and nothing of when it yields or breaks. Our DFT code, VASP or ABINIT gives the forces and stresses, and our own scripts fit the constants to them. Outside our DFT code they also relax the atoms, and they correct VASP's stress for its cutoff."}, "notes": ["Our DFT code strained the relaxed crystal, in r²SCAN+D3."], "structure": {"cell": {"a": 15.583, "b": 7.055, "c": 7.055}, "sites": [["Rb", "8d", 0.3602, 0, 0], ["Cu", "4a", 0, 0, 0], ["Cl", "8d", 0.1517, 0, 0], ["Cl", "8f", 0, 0.2277, 0.2277]], "relaxed_in": "r²SCAN+D3", "starting_structure": "a measured one from the Crystallography Open Database"}, "values": {"bulk_modulus_in_GPa": 20, "shear_modulus_in_GPa": 9, "Young's_modulus_in_GPa": 23}, "notes_on_the_results": {"notes": ["Elastic constants in GPa (atoms relaxed under strains of about 1%, x along a and y in the plane of a and b): C₁₁ = 49.4, C₁₂ = 13.2, C₁₃ = 13.2, C₂₂ = 33.5, C₂₃ = 9.5, C₃₃ = 33.5, C₄₄ = 15.2, C₅₅ = 4.6, C₆₆ = 4.6.", "A polycrystal, by Hill's mean: bulk modulus 20.4 GPa, shear modulus 8.9 GPa, Young's modulus 23.4 GPa, Poisson's ratio 0.31."]}, "run_times": {"this_calculation": ["Our DFT code, r²SCAN+D3 relaxation in a fixed cell for the elastic constants, 7 runs (14 atoms, 144 k-points, spin-polarised): from 25 s (1 step) to 35 s (4 steps) on 16 vCPUs (AMD EPYC), summing to 3.6 min.", "Our DFT code, r²SCAN+D3 single point for the elastic constants (14 atoms, 144 k-points, spin-polarised): 16 s on 16 vCPUs (AMD EPYC).", "Together these used 62 vCPU-minutes."]}}